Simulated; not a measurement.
{"series": "Core levels after adsorption of the compounds MCl3 on bare NiSi(010), in the setting Pnma, whose b is the shortest axis", "what_changes": "the central atom M", "about": "These values are gathered from the members' own records, and the series may have further members that aren't given here. A pair of members is compared in the methods that have both. The methods disagree on it if two put it in opposite orders, each by more than any stated margin, and it's otherwise too close to tell if one is within that margin. Signs are counted likewise. A percentage is null where the mean size is within the margin. Agreement between methods doesn't show that they're right.", "quantities": [{"quantity": "shift of the named atom's line from the free molecule's, in eV", "methods_and_checks": ["Plane-wave PAW DFT in VASP 6.6.1, as the difference of total energies with and without a core hole, corrected on a surface for the hole's periodic images. Each functional takes the same structure, which r²SCAN+rVV10 in our DFT code relaxed, mostly from a learned potential's proposal. Each element's binding energies are tied to one measured line, so the functionals' agreement on their size shows little, and it's their changes between members that test them. The runs have a frozen core, and on our test molecules r²SCAN's 2p shifts of Al, Si, P and S were on average 6 to 7% larger than all-electron PySCF's, by up to 0.6 eV, and some metals' were off by as large a share or more. A small shift whose initial- and final-state parts nearly cancel can be off by a larger one. A member with unlike atoms of an element gives the sort that its note names. Unless the quantity names an element, that atom can be of another element from one member to the next, as the one that binds comes first. Outside metals each face has its own zero, its vacuum level, so a change of binding energy between faces includes that of their potentials, and spectra wouldn't show it as it stands. Members can differ in their site and coverage, and their own records have the known errors."], "members": [{"member": "BCl3", "note": "1s of B in BCl3, bonded to 3 Cl, and to Si of the surface; counted from free BCl3's B bonded to 3 Cl; its sort is unchecked against measurements", "r²SCAN": -3.98, "RPBE": -3.91, "PBEsol": -3.76}, {"member": "AlCl3", "note": "2p3/2 of Al in AlCl3, bonded to 3 Cl, and to Si of the surface; counted from free AlCl3's Al bonded to 3 Cl; its sort is unchecked against measurements", "r²SCAN": -3.77, "RPBE": -3.79, "PBEsol": -3.68}, {"member": "PCl3", "note": "2p3/2 of P in PCl3, bonded to 3 Cl, and to 2 Si of the surface; counted from free PCl3's P bonded to 3 Cl; its sort is unchecked against measurements", "r²SCAN": -4.17, "RPBE": -4.2, "PBEsol": -4.05}, {"member": "InCl3", "note": "3d5/2 of In in InCl3, bonded to Cl, and to Si of the surface; counted from free InCl3's In bonded to 3 Cl; its own record has a doubt; its sort is unchecked against measurements", "r²SCAN": -4.15, "RPBE": -4.18, "PBEsol": -4.09}], "agreement": {"margin": 0.1, "all methods": {"on_each_member's_sign": {"agree": 4, "disagree": 0}, "on_each_pair's_order": {"agree": 4, "disagree": 0, "too_close_to_tell": 2}}, "RPBE against r²SCAN": {"on_each_member's_sign": {"agree": 4, "disagree": 0}, "on_each_pair's_order": {"agree": 5, "disagree": 0, "too_close_to_tell": 1}, "mean_difference": -0.0025, "mean_absolute_difference_as_percent_of_the_mean_size": 0.9, "mean_absolute_difference_in_changes_between_members_as_percent_of_their_mean_size": 22.6}, "PBEsol against r²SCAN": {"on_each_member's_sign": {"agree": 4, "disagree": 0}, "on_each_pair's_order": {"agree": 4, "disagree": 0, "too_close_to_tell": 2}, "mean_difference": 0.123, "mean_absolute_difference_as_percent_of_the_mean_size": 3.0, "mean_absolute_difference_in_changes_between_members_as_percent_of_their_mean_size": 37.2}}}, {"quantity": "Cl 2p3/2 binding energy from the Fermi level, in eV", "methods_and_checks": ["Plane-wave PAW DFT in VASP 6.6.1, as the difference of total energies with and without a core hole, corrected on a surface for the hole's periodic images. Each functional takes the same structure, which r²SCAN+rVV10 in our DFT code relaxed, mostly from a learned potential's proposal. Each element's binding energies are tied to one measured line, so the functionals' agreement on their size shows little, and it's their changes between members that test them. The runs have a frozen core, and on our test molecules r²SCAN's 2p shifts of Al, Si, P and S were on average 6 to 7% larger than all-electron PySCF's, by up to 0.6 eV, and some metals' were off by as large a share or more. A small shift whose initial- and final-state parts nearly cancel can be off by a larger one. A member with unlike atoms of an element gives the sort that its note names. Unless the quantity names an element, that atom can be of another element from one member to the next, as the one that binds comes first. Outside metals each face has its own zero, its vacuum level, so a change of binding energy between faces includes that of their potentials, and spectra wouldn't show it as it stands. Members can differ in their site and coverage, and their own records have the known errors."], "members": [{"member": "BCl3", "note": "2p3/2 of Cl in BCl3, bonded to B, and to Si of the surface; its sort is unchecked against measurements", "r²SCAN": 199.44, "RPBE": 199.44, "PBEsol": 199.46}, {"member": "AlCl3", "note": "2p3/2 of Cl in AlCl3, bonded to Al, and to Si of the surface; its sort is unchecked against measurements", "r²SCAN": 199.52, "RPBE": 199.47, "PBEsol": 199.49}, {"member": "PCl3", "note": "2p3/2 of Cl in PCl3, bonded to P, and to Ni of the surface; its sort is unchecked against measurements", "r²SCAN": 198.35, "RPBE": 198.39, "PBEsol": 198.44}, {"member": "GaCl3", "note": "2p3/2 of Cl in GaCl3, bonded to Ga, and to Si of the surface; its own record has a doubt; its sort is unchecked against measurements", "r²SCAN": 199.15, "RPBE": 199.12, "PBEsol": 199.14}, {"member": "InCl3", "note": "2p3/2 of Cl in InCl3, bonded to Si of the surface; its own record has a doubt; its sort is unchecked against measurements", "r²SCAN": 198.92, "RPBE": 198.89, "PBEsol": 198.91}], "agreement": {"margin": 0.1, "all methods": {"on_each_member's_sign": {"agree": 5, "disagree": 0}, "on_each_pair's_order": {"agree": 9, "disagree": 0, "too_close_to_tell": 1}}, "RPBE against r²SCAN": {"on_each_member's_sign": {"agree": 5, "disagree": 0}, "on_each_pair's_order": {"agree": 9, "disagree": 0, "too_close_to_tell": 1}, "mean_difference": -0.014, "mean_absolute_difference_as_percent_of_the_mean_size": 0.0, "mean_absolute_difference_in_changes_between_members_as_percent_of_their_mean_size": 7.3}, "PBEsol against r²SCAN": {"on_each_member's_sign": {"agree": 5, "disagree": 0}, "on_each_pair's_order": {"agree": 9, "disagree": 0, "too_close_to_tell": 1}, "mean_difference": 0.012, "mean_absolute_difference_as_percent_of_the_mean_size": 0.0, "mean_absolute_difference_in_changes_between_members_as_percent_of_their_mean_size": 9.4}}}, {"quantity": "shift from the substrate's own line, of a surface atom that the species has changed, in eV", "methods_and_checks": ["Plane-wave PAW DFT in VASP 6.6.1, as the difference of total energies with and without a core hole, corrected on a surface for the hole's periodic images. Each functional takes the same structure, which r²SCAN+rVV10 in our DFT code relaxed, mostly from a learned potential's proposal. Each element's binding energies are tied to one measured line, so the functionals' agreement on their size shows little, and it's their changes between members that test them. The runs have a frozen core, and on our test molecules r²SCAN's 2p shifts of Al, Si, P and S were on average 6 to 7% larger than all-electron PySCF's, by up to 0.6 eV, and some metals' were off by as large a share or more. A small shift whose initial- and final-state parts nearly cancel can be off by a larger one. A member with unlike atoms of an element gives the sort that its note names. Unless the quantity names an element, that atom can be of another element from one member to the next, as the one that binds comes first. Outside metals each face has its own zero, its vacuum level, so a change of binding energy between faces includes that of their potentials, and spectra wouldn't show it as it stands. Members can differ in their site and coverage, and their own records have the known errors."], "members": [{"member": "BCl3", "note": "2p3/2 of surface Ni bonded to 4 Si, and to Cl of the species; its sort is unchecked against measurements", "r²SCAN": -0.83, "RPBE": -0.82, "PBEsol": -0.8}, {"member": "AlCl3", "note": "2p3/2 of surface Ni bonded to 4 Si, and to Cl of the species; its sort is unchecked against measurements", "r²SCAN": -0.84, "RPBE": -0.83, "PBEsol": -0.81}, {"member": "PCl3", "note": "2p3/2 of surface Ni bonded to 4 Si, and to Cl of the species; its sort is unchecked against measurements", "r²SCAN": -0.79, "RPBE": -0.77, "PBEsol": -0.75}, {"member": "GaCl3", "note": "2p3/2 of surface Ni bonded to 4 Si, and to Cl of the species; its own record has a doubt; its sort is unchecked against measurements", "r²SCAN": -0.82, "RPBE": -0.81, "PBEsol": -0.79}, {"member": "InCl3", "note": "2p3/2 of surface Ni bonded to 4 Si, and to Cl of the species; its own record has a doubt; its sort is unchecked against measurements", "r²SCAN": -0.83, "RPBE": -0.81, "PBEsol": -0.79}], "agreement": {"margin": 0.1, "all methods": {"on_each_member's_sign": {"agree": 5, "disagree": 0}, "on_each_pair's_order": {"agree": 0, "disagree": 0, "too_close_to_tell": 10}}, "RPBE against r²SCAN": {"on_each_member's_sign": {"agree": 5, "disagree": 0}, "on_each_pair's_order": {"agree": 0, "disagree": 0, "too_close_to_tell": 10}, "mean_difference": 0.014, "mean_absolute_difference_as_percent_of_the_mean_size": 1.7, "mean_absolute_difference_in_changes_between_members_as_percent_of_their_mean_size": null}, "PBEsol against r²SCAN": {"on_each_member's_sign": {"agree": 5, "disagree": 0}, "on_each_pair's_order": {"agree": 0, "disagree": 0, "too_close_to_tell": 10}, "mean_difference": 0.034, "mean_absolute_difference_as_percent_of_the_mean_size": 4.1, "mean_absolute_difference_in_changes_between_members_as_percent_of_their_mean_size": null}}}]}